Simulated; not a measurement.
{"formula": "Sc2In3", "space_group": "P4/m", "property": "plasma frequency and Fermi velocity", "method": {"name": "r²SCAN", "program": "The DFT code and BoltzTraP2 26.3.1", "known_error": "In our tests on 28 metals, its plasma frequencies missed the measured ones by 13% in the median and were mostly too high, most of all in the magnets Fe and FeSn, at 1.7 and 2.6 times the measured."}, "notes": ["BoltzTraP2 interpolated the bands from 2460 irreducible k-points. The sums over the Fermi surface are at 300 K, without spin–orbit coupling. The plasma frequency is Drude's, unscreened. All electrons are taken to have one mean free path λ, which isn't calculated. Correlations that make electrons heavier are left out.", "These are the figures of the magnetic order that is given, and can change much with that order."], "caution": "The crystal's structure or ground state is in some doubt; see the notes after the results.", "values": {"plasma_frequency_eV": 3.22, "rms_fermi_velocity_1e5_m_per_s": 3.69, "resistivity_times_mean_free_path_1e-16_ohm_m2": 19.7, "lowest_plasma_frequency_eV": 3.1, "highest_plasma_frequency_eV": 3.44, "resistivity_times_mean_free_path_along_best_axis_1e-16_ohm_m2": 15.9, "resistivity_times_mean_free_path_along_worst_axis_1e-16_ohm_m2": 22.4, "spin_polarisation_of_current_percent": -17}, "structure": {"cell": {"a": 7.149, "c": 4.421}, "sites": [["Sc", "4j", 0.1967, 0.3762, 0], ["In", "1a", 0, 0, 0], ["In", "1d", 0.5, 0.5, 0.5], ["In", "4k", 0.104, 0.6841, 0.5]], "relaxed_in": "r²SCAN", "starting_structure": "a calculated one, made by putting other elements into a structure from the Materials Project or the Crystallography Open Database and relaxing it with the learned potential PET-OMat"}, "ground_state": {"method": "r²SCAN", "program": "dft", "energy_above_hull_meV_per_atom": 19, "magnetic_order": "ferromagnetic", "kind_of_order_is_decided_in_this_method": false}, "notes_on_the_results": {"notes": ["The plasma frequency is 3.10 eV in the ab plane and 3.44 along c, with a root mean square of 3.22.", "The resistivity times λ is 22.4 × 10⁻¹⁶ Ω m² in the ab plane and 15.9 along c, with a harmonic mean of 19.7.", "The mean plasma frequency is 2.08 eV for the majority spin and 2.46 eV for the minority spin, which add in squares. In these sums the two spins have 0.37 and 0.29 states per eV and atom, with root-mean-square velocities of 3.17 and 4.27 × 10⁵ m/s. With one relaxation time, the current's spin polarisation is 17%, in favour of the minority spin.", "The remaining notes are on the crystal's structure and ground state.", "The magnetic order is undecided, since the lowest states are too close to rank with confidence. DFT often gives a metal weak moments that the real one lacks, so this one's may not be real."]}, "run_times": {"this_property": ["r²SCAN single point with band energies, 11 runs (10 atoms, 400 k-points, spin-polarised): from 21 s (bands at 56 k-points) to 61 s (bands at 903 k-points) on 16 vCPUs (AMD EPYC), summing to 7.4 min.", "BoltzTraP2, band interpolation and Boltzmann transport, 5 runs (10 atoms, 15 bands): from 7 s (56 irreducible k-points) to 54 s (2,460 irreducible k-points) on 4 vCPUs (AMD EPYC), summing to 90 s.", "Together these used 2.1 vCPU-hours."]}}